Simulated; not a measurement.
{"formula": "Ir2TiSi", "space_group": "Cmcm", "property": "electric field gradients and quadrupole couplings", "method": {"name": "r²SCAN", "program": "dft", "known_error": "These runs use the DFT code's usual PAW data, as the ground state did."}, "notes": ["The gradients are for atoms at rest. Vzz is the tensor's principal value of largest size. A coupling is the size of eQVzz/h, for the isotope's tabulated quadrupole moment Q (Stone, IAEA, INDC(NDS)-0833, 2021).", "Spin–orbit coupling is left out, which can move the gradients at and beside Ir. In our tests it moved some heavy elements' by next to nothing, and Bi's in Bi₂Se₃ by over half.", "The gradients are those of the magnetic state, whose order, uneven filling of the orbitals or slight distortion can give a site a gradient or an asymmetry that the structure's symmetry forbids. Where it makes a site's atoms differ, the largest is given. An NQR line leaves out the hyperfine field of that order, which would split it."], "caution": "Some of these results are doubtful; see the notes after them.", "values": {"sites": {"Ir": {"Vzz_1e21_V_per_m2": -10.2, "asymmetry": 0.93, "Vzz_axis": "at 38° to its shortest bond (to Si)", "isotope": "191Ir", "quadrupole_coupling_size_MHz": 200, "highest_NQR_line_MHz": 114}, "Ti": {"Vzz_1e21_V_per_m2": 3.35, "asymmetry": 0.17, "isotope": "49Ti", "quadrupole_coupling_size_MHz": 20.0, "highest_NQR_line_MHz": 4.28}, "Si": {"Vzz_1e21_V_per_m2": 3.59, "asymmetry": 0.83}}}, "structure": {"cell": {"a": 2.935, "b": 10.921, "c": 7.072}, "sites": [["Ir", "8f", 0, 0.129, 0.042], ["Ti", "4c", 0, 0.4737, 0.25], ["Si", "4c", 0, 0.7498, 0.25]], "relaxed_in": "r²SCAN", "starting_structure": "a calculated one from the Alexandria database"}, "ground_state": {"method": "r²SCAN", "program": "dft", "energy_above_hull_meV_per_atom": 65, "magnetic_order": "antiferromagnetic", "kind_of_order_is_decided_in_this_method": false}, "notes_on_the_results": {"notes": ["By Löwdin's projections in the DFT code, Ir's d orbitals hold 8.07 electrons, and dxy + dx²−y² − (dxz + dyz)/2 − dz² is +0.07, with z along the axis of Vzz. These counts move charge from anions to cations, so they compare only between sites with like neighbours, and to about 0.03 electron. A positive imbalance makes Vzz more positive, but uneven p orbitals, which aren't counted, often outweigh it.", "The gradient at Ir is less sure than the known error says.", "At Ti and Si, a coarser mesh of k-points may change the gradient by up to a quarter, or by 0.04 × 10²¹ V/m² where it is small.", "Where the asymmetry is near 1, Vzz's sign and axis say little.", "The remaining notes are on the crystal's structure and ground state.", "The magnetic order is undecided, since the lowest states are too close to rank with confidence. DFT often gives a metal weak moments that the real one lacks, so this one's may not be real."]}, "run_times": {"this_property": ["r²SCAN single point with electric field gradients (16 atoms, 840 k-points, spin-polarised): 1.7 min on 16 vCPUs (Intel Xeon).", "r²SCAN single point with electric field gradients on a coarser k-mesh as a check (16 atoms, 360 k-points, spin-polarised): 1.8 min on 4 vCPUs (Intel Xeon).", "r²SCAN single point (16 atoms, 450 k-points, spin-polarised): 43 s on 16 vCPUs (AMD EPYC).", "Together these used 45 vCPU-minutes."]}}